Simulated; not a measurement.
{"formula": "CaSe2", "space_group": "I4/mcm", "property": "lattice thermal conductivity", "of": {"temperature_K": 300}, "method": {"name": "the phonons' Boltzmann equation with three-phonon, four-phonon and isotope scattering, and wave-like tunnelling between branches, on forces from r²SCAN", "program": "The DFT code, phono3py 4.13 and FourPhonon 1.3, with our own scripts for the force constants", "known_error": "In our test of r²SCAN near 300 K on 44 crystals that are bonded in three dimensions, it lay typically 13% above single crystals' measured values and 50% above polycrystals', and one in ten was off by a factor of 2."}, "notes": ["The conductivity is a mean over directions, for the perfect lattice as it is at 0 K, whether or not that survives to this temperature.", "The force constants were fitted to the forces in 108 randomly displaced supercells, with Born charges found by perturbation theory with r²SCAN.", "The strongest bonds set the cubic forces' share, which says little of a loosely held atom.", "The carriers' medians are weighted by the heat that each mode carries, and that of the free path needn't be the product of the other two. These medians follow whichever modes still carry the heat, so more scattering can raise them.", "Branches are counted from the lowest at each wavevector.", "The phonons' mesh has 2,178 wavevectors, and a listed mode's share of the heat is that of all its equivalent wavevectors together. The modes nearest Γ also stand for the longer waves that the mesh misses, so their shares, and those of the lowest frequencies, depend on the mesh.", "Tunnelling between branches is in the conductivity, and is left out of the shares of the heat and of the medians.", "Wavevectors q are in the reciprocal axes of the conventional cell."], "values": {"conductivity_W_per_m_K": 3.2, "conductivity_by_axis_W_per_m_K": {"a": 3.5, "b": 3.5, "c": 2.8}, "isotopically_pure_conductivity_W_per_m_K": 3.3, "conductivity_in_100_nm_grains_W_per_m_K": 2.5, "conductivity_by_axis_within_one_100_nm_grain_W_per_m_K": {"a": 2.7, "b": 2.7, "c": 2.1}, "frequency_below_which_heat_is_carried_in_100_nm_grains_cm-1": {"50%": 71, "90%": 139}, "percent_of_heat_by_the_lowest_three_branches_in_100_nm_grains": 64, "lattice_thermal_diffusivity_mm2_per_s": 2.0, "isochoric_heat_capacity_MJ_per_m3_K": 1.61, "heat_carriers": {"median_free_path_nm": 15, "median_speed_km_per_s": 2.5, "median_lifetime_ps": 5.9, "percent_of_heat_capacity_that_carries_half_the_heat": 2.2}, "frequency_below_which_heat_is_carried_cm-1": {"50%": 62, "90%": 127}, "percent_of_heat_by_frequency_cm-1": {"0 to 20": 7, "20 to 40": 20, "40 to 60": 20, "60 to 80": 22, "80 to 100": 11, "100 to 120": 8, "120 to 140": 5, "140 to 160": 2, "160 to 180": 2, "over 180": 4}, "percent_of_heat_by_branch": {"1": 21, "2": 26, "3": 25, "4": 5, "5": 4, "6": 2, "7 to 18": 18}, "modes_that_carry_the_most_heat": [{"branch": 1, "at": "q = (1/11, 0, 1/9)", "equivalent_wavevectors": 8, "frequency_cm-1": 19, "speed_km_per_s": 2.7, "lifetime_ps": 84, "percent_of_heat": 3.2}, {"branch": 3, "at": "q = (1/11, 0, 0)", "equivalent_wavevectors": 4, "frequency_cm-1": 22, "speed_km_per_s": 4.4, "lifetime_ps": 50, "percent_of_heat": 3.0}, {"branch": 3, "at": "q = (0, 0, 1/9)", "equivalent_wavevectors": 2, "frequency_cm-1": 22, "speed_km_per_s": 4.3, "lifetime_ps": 92, "percent_of_heat": 2.7}, {"branch": 2, "at": "q = (1/11, 0, 0)", "equivalent_wavevectors": 4, "frequency_cm-1": 19, "speed_km_per_s": 3.8, "lifetime_ps": 51, "percent_of_heat": 2.3}, {"branch": 3, "at": "q = (1/11, 1/11, 0)", "equivalent_wavevectors": 4, "frequency_cm-1": 38, "speed_km_per_s": 5.4, "lifetime_ps": 26, "percent_of_heat": 2.0}, {"branch": 3, "at": "q = (2/11, 1/11, 1/9)", "equivalent_wavevectors": 16, "frequency_cm-1": 58, "speed_km_per_s": 4.8, "lifetime_ps": 8.6, "percent_of_heat": 1.5}, {"branch": 3, "at": "q = (1/11, 1/11, 1/9)", "equivalent_wavevectors": 8, "frequency_cm-1": 41, "speed_km_per_s": 5.0, "lifetime_ps": 12, "percent_of_heat": 1.4}, {"branch": 3, "at": "q = (2/11, 1/11, 0)", "equivalent_wavevectors": 8, "frequency_cm-1": 56, "speed_km_per_s": 5.0, "lifetime_ps": 14, "percent_of_heat": 1.4}], "heat_capacity_weighted_anharmonic_linewidth_percent_of_frequency": 2.3, "cubic_forces_at_classical_thermal_displacements_percent_of_harmonic": 19, "four_phonon_percent_of_heat_carrying_phonons_scattering": 7, "tunnelling_percent_of_conductivity": 4}, "structure": {"cell": {"a": 6.264, "c": 7.517}, "sites": [["Ca", "4a", 0, 0, 0.25], ["Se", "8h", 0.1355, 0.6355, 0]], "relaxed_in": "r²SCAN", "starting_structure": "a calculated one from the Alexandria database"}, "ground_state": {"method": "r²SCAN", "program": "dft", "energy_above_hull_meV_per_atom": 59, "magnetic_order": "none"}, "notes_on_the_results": {"notes": ["The conductivity would be 8% higher without four-phonon scattering, and 1% higher in the relaxation-time approximation.", "Our own correction for the longest sound waves, which phono3py's mesh samples poorly, gives 8% of the conductivity.", "The grains' walls are taken to scatter every phonon. The conductivity in grains includes 0.15 W/(m K) of tunnelling, which was calculated again with the walls' scattering added to the modes' widths. The values by axis within one grain include tunnelling.", "Tunnelling isn't calculated again for the mean values without four-phonon scattering and with one isotope of each element, but is held at 0.14 W/(m K).", "By the fitted force constants, the lowest optical mode at Γ is 64 cm⁻¹, moving the atoms mostly perpendicular to c, with 92% of its kinetic energy on Se; and the lowest mode of the waves that double the cell, at q = (1/2, 1/2, 0), is 49 cm⁻¹, moving the atoms mostly perpendicular to c, with 100% of its kinetic energy on Se. A mode can be low because its atoms are heavy, so these shares needn't show which atom is held most loosely.", "A separate calculation of its harmonic spectrum, by frozen waves, found no imaginary mode at its own wavevectors.", "The remaining notes are on the crystal's structure and ground state.", "At its size, the gap in r²SCAN is typically 20 to 40% too narrow, by our tests, and can be under half the real one."]}, "run_times": {"this_property": ["Drawing of randomly displaced supercells: 1 s on 4 vCPUs (AMD EPYC).", "r²SCAN single point, 110 runs: from 9 s (18 atoms, 12 k-points) to 70 s (30 atoms, 9 k-points) on 4 vCPUs (Intel Xeon), summing to 57 min.", "r²SCAN single point, 2 runs (30 atoms, 16 k-points): 10 to 32 s each on 16 vCPUs.", "r²SCAN DFPT permittivity and Born charges with their ground state (6 atoms, 5×5×5 k-mesh, further k-points of its own for the field's response): 21 s on 4 vCPUs (Intel Xeon).", "phono3py and FourPhonon, phonon Boltzmann transport with three-phonon scattering and randomly sampled four-phonon processes, after a fit of force constants to given forces (6 atoms, 2,178 three-phonon q-points): 4.4 min on 16 vCPUs (AMD EPYC).", "Together these used 5.2 vCPU-hours."]}}